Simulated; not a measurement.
{"series": "V on Si's site in different crystals, at a charge of +1, as a scatterer of heat", "what_changes": "the host, in order of its own conductivity", "about": "These values are gathered from the members' own records, and the series may have further members that aren't given here. A pair of members is compared in the methods that have both. The methods disagree on it if two put it in opposite orders, each by more than any stated margin, and it's otherwise too close to tell if one is within that margin. Signs are counted likewise. A percentage is null where the mean size is within the margin. Agreement between methods doesn't show that they're right.", "quantities": [{"quantity": "the thermal resistivity that 1e20 defects per cm³ add at 300 K, in m K/kW", "methods_and_checks": ["Each value is from VASP's force constants in that method, our T-matrix for one defect, and phono3py's Boltzmann equation, with our own sum over the three lowest branches. HSE06 and PBEsol take part of their force constants from r²SCAN, so the three aren't independent. Scattering by free carriers is left out, and for dopants that give them the measured added resistivity is typically four times r²SCAN's. For other impurities r²SCAN's is typically off by a factor of 1.6, either way. Both missed our pass mark of 1.5. Defects nearly always lower the conductivity, so the tally of signs says little here."], "members": [{"member": "β-Si3N4", "note": "Our conductivity of pure β-Si3N4 is 1.5 to 2 times the measured one.", "r²SCAN": 3.21, "HSE06": 3.01, "PBEsol": 3.79}, {"member": "4H-SiC", "note": "It's at 2a (0, 0, 0).", "r²SCAN": 1.82, "HSE06": 1.75, "PBEsol": 2.03}, {"member": "3C-SiC", "r²SCAN": 1.69, "HSE06": 1.66, "PBEsol": 1.89}], "agreement": {"all methods": {"on_each_member's_sign": {"agree": 3, "disagree": 0}, "on_each_pair's_order": {"agree": 3, "disagree": 0}}, "HSE06 against r²SCAN": {"on_each_member's_sign": {"agree": 3, "disagree": 0}, "on_each_pair's_order": {"agree": 3, "disagree": 0}, "mean_difference": -0.1, "mean_absolute_difference_as_percent_of_the_mean_size": 4.5, "mean_absolute_difference_in_changes_between_members_as_percent_of_their_mean_size": 11.2}, "PBEsol against r²SCAN": {"on_each_member's_sign": {"agree": 3, "disagree": 0}, "on_each_pair's_order": {"agree": 3, "disagree": 0}, "mean_difference": 0.33, "mean_absolute_difference_as_percent_of_the_mean_size": 14.7, "mean_absolute_difference_in_changes_between_members_as_percent_of_their_mean_size": 25.0}}}, {"quantity": "the fall in the conductivity, as a mean over directions, at 300 K with 1e20 defects per cm³, in per cent", "methods_and_checks": ["Each value is from VASP's force constants in that method, our T-matrix for one defect, and phono3py's Boltzmann equation, with our own sum over the three lowest branches. HSE06 and PBEsol take part of their force constants from r²SCAN, so the three aren't independent. Scattering by free carriers is left out, and for dopants that give them the measured added resistivity is typically four times r²SCAN's. For other impurities r²SCAN's is typically off by a factor of 1.6, either way. Both missed our pass mark of 1.5. Defects nearly always lower the conductivity, so the tally of signs says little here."], "members": [{"member": "β-Si3N4", "note": "Our conductivity of pure β-Si3N4 is 1.5 to 2 times the measured one.", "r²SCAN": 40.0, "HSE06": 38.4, "PBEsol": 38.5}, {"member": "4H-SiC", "note": "It's at 2a (0, 0, 0).", "r²SCAN": 42.8, "HSE06": 44.3, "PBEsol": 45.6}, {"member": "3C-SiC", "r²SCAN": 44.7, "HSE06": 46.1, "PBEsol": 46.6}], "agreement": {"margin": 1.0, "all methods": {"on_each_member's_sign": {"agree": 3, "disagree": 0}, "on_each_pair's_order": {"agree": 2, "disagree": 0, "too_close_to_tell": 1}}, "HSE06 against r²SCAN": {"on_each_member's_sign": {"agree": 3, "disagree": 0}, "on_each_pair's_order": {"agree": 3, "disagree": 0}, "mean_difference": 0.433, "mean_absolute_difference_as_percent_of_the_mean_size": 3.5, "mean_absolute_difference_in_changes_between_members_as_percent_of_their_mean_size": 66.0}, "PBEsol against r²SCAN": {"on_each_member's_sign": {"agree": 3, "disagree": 0}, "on_each_pair's_order": {"agree": 2, "disagree": 0, "too_close_to_tell": 1}, "mean_difference": 1.07, "mean_absolute_difference_as_percent_of_the_mean_size": 4.9, "mean_absolute_difference_in_changes_between_members_as_percent_of_their_mean_size": 91.5}}}, {"quantity": "the guest's mean stiffness against being moved alone, as a change in per cent from that of the atom that it replaces", "methods_and_checks": ["Each value is from VASP's force constants in that method, our T-matrix for one defect, and phono3py's Boltzmann equation, with our own sum over the three lowest branches. HSE06 and PBEsol take part of their force constants from r²SCAN, so the three aren't independent. Scattering by free carriers is left out, and for dopants that give them the measured added resistivity is typically four times r²SCAN's. For other impurities r²SCAN's is typically off by a factor of 1.6, either way. Both missed our pass mark of 1.5."], "members": [{"member": "β-Si3N4", "note": "Our conductivity of pure β-Si3N4 is 1.5 to 2 times the measured one.", "r²SCAN": 10.0, "HSE06": 13.0, "PBEsol": 10.0}, {"member": "4H-SiC", "note": "It's at 2a (0, 0, 0).", "r²SCAN": 4.0, "HSE06": 3.0, "PBEsol": 4.0}, {"member": "3C-SiC", "r²SCAN": 6.0, "HSE06": 6.0, "PBEsol": 7.0}], "agreement": {"margin": 2.0, "all methods": {"on_each_member's_sign": {"agree": 3, "disagree": 0}, "on_each_pair's_order": {"agree": 2, "disagree": 0, "too_close_to_tell": 1}}, "HSE06 against r²SCAN": {"on_each_member's_sign": {"agree": 3, "disagree": 0}, "on_each_pair's_order": {"agree": 2, "disagree": 0, "too_close_to_tell": 1}, "mean_difference": 0.667, "mean_absolute_difference_as_percent_of_the_mean_size": 20.0, "mean_absolute_difference_in_changes_between_members_as_percent_of_their_mean_size": 66.7}, "PBEsol against r²SCAN": {"on_each_member's_sign": {"agree": 3, "disagree": 0}, "on_each_pair's_order": {"agree": 2, "disagree": 0, "too_close_to_tell": 1}, "mean_difference": 0.333, "mean_absolute_difference_as_percent_of_the_mean_size": 5.0, "mean_absolute_difference_in_changes_between_members_as_percent_of_their_mean_size": 16.7}}}]}